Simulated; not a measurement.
{"formula": "Ca3La2UP6", "space_group": "C2/m", "property": "orbital make-up of the electronic states", "method": {"name": "r²SCAN+rVV10, with Löwdin's projections of the states", "program": "our DFT code", "known_error": "In our tests on 61 crystals, our DFT code and VASP agreed within 0.05 eV on a centre and 1 point on a share nine times in ten, but another choice of orbitals often changes a share by 10 to 60% of itself, and typically moves a centre by 0.1 eV, or by 0.3 for an early metal's d and 0.7 for a metal's p."}, "notes": ["Our DFT code projects the states on free atoms' orbitals, made orthogonal by Löwdin's method, and our own script averages over energy, so counts and shares are approximate.", "A shell's centre is the mean energy of the middle 80% of its filled states, over all its element's atoms, and its marks are the means around their 10% and 90% points. Its count includes its share of the bonds, so a formally empty shell has one too.", "In reality the 5f states of U are much changed by spin–orbit coupling and by correlation, which are left out, so their figures are only a rough guide.", "The shares of the highest filled and the lowest empty state are means over any states that are degenerate with them. Those within 0.3 eV can differ, since a flatter band nearby can outweigh that state.", "The rest of the states lies in shells that aren't named, such as most elements' outer s, or in no orbital, as between the atoms. Most metals' empty p shells aren't projected on, so their neighbours' counts and shares take in part of that weight.", "The empty d shell of Ca is projected on for the shares, and not for the counts.", "The d shells of Ca, La and U are wide enough to take in part of the neighbours' states, so their weight in the filled states can be too high.", "The f shell of La is empty in the free atom, so its count is mixed in from other states, and its weight in the filled states depends much on the projection."], "caution": "The crystal's structure or ground state is in some doubt; see the notes after the results.", "structure": {"cell": {"a": 7.234, "b": 12.512, "c": 7.079, "beta": 110.09}, "sites": [["Ca", "2a", 0, 0, 0], ["Ca", "4g", 0, 0.3302, 0], ["La", "4h", 0, 0.1664, 0.5], ["U", "2d", 0, 0.5, 0.5], ["P", "4i", 0.2739, 0, 0.7311], ["P", "8j", 0.2321, 0.3466, 0.7368]], "relaxed_in": "r²SCAN+rVV10", "starting_structure": "a calculated one from the Alexandria database"}, "values": {"filled_shells": {"La 5d": {"electrons_per_atom": 2.0, "centre_eV": null, "lower_mark_eV": null, "upper_mark_eV": -0.7}, "La 4f": {"electrons_per_atom": 0.2, "centre_eV": -0.95, "lower_mark_eV": -4.4, "upper_mark_eV": -0.2}, "U 6d": {"electrons_per_atom": 3.0, "centre_eV": null, "lower_mark_eV": null, "upper_mark_eV": -1.2}, "U 5f": {"electrons_per_atom": 2.7, "centre_eV": -0.71, "lower_mark_eV": -1.6, "upper_mark_eV": -0.4}, "P 3p": {"electrons_per_atom": 4.1, "centre_eV": -1.35, "lower_mark_eV": -2.6, "upper_mark_eV": -0.4}}, "shares_within_0.3_eV_of_the_valence_band_top_percent": {"P 3p": 68, "Ca 3d": 12, "U 5f": 11, "La 4f": 4, "La 5d": 3, "U 6d": 1, "the rest": 3}, "shares_within_0.3_eV_of_the_conduction_band_bottom_percent": {"U 5f": 85, "La 5d": 7, "Ca 3d": 4, "P 3p": 1, "U 6d": 1, "the rest": 1}, "shares_of_the_highest_filled_state_percent": {"P 3p": 76, "Ca 3d": 16, "La 4f": 5, "the rest": 3}, "shares_of_the_lowest_empty_state_percent": {"U 5f": 84, "La 5d": 9, "Ca 3d": 5, "P 3p": 1, "the rest": 1}}, "ground_state": {"method": "r²SCAN+rVV10", "program": "our DFT code", "energy_above_hull_meV_per_atom": 51, "magnetic_order": "none"}, "notes_on_the_results": {"notes": ["Part of La 5d lies far down, among the s bands, which pull its lower mark down to −8.7 eV, and can pull its centre too, which comes out at −2.33 eV, so neither is given as a value.", "Part of U 6d lies far down, among the s bands, which pull its lower mark down to −8.9 eV, and can pull its centre too, which comes out at −3.17 eV, so neither is given as a value.", "Energies are from the valence-band top, and states are counted down to −12 eV, or −17 for La 5d, U 6d and P 3p. A shell may have gaps between its marks, so its centre is a mean and needn't be a level. Weight in a distant band can pull a mark far out, and the centre too.", "The remaining notes are on the crystal's structure and ground state.", "At its size, the gap in r²SCAN+rVV10 is typically 20 to 40% too narrow, by our tests, and can be under half the real one."]}, "run_times": {"this_property": ["Our DFT code, r²SCAN+rVV10 single point with density of states, 2 runs (12 atoms, 5×5×5 k-mesh, 900-point k-mesh for the density of states): 30 to 77 s each on 16 vCPUs.", "Of these, the runs added for the analysis of the shells (methods run: r²SCAN+rVV10) used 8.0 vCPU-minutes.", "Of these, the runs added for the analysis of the band edges (methods run: r²SCAN+rVV10) used 21 vCPU-minutes.", "A calculation may also rest on runs that weren't added for it."]}}